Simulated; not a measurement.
{"formula": "Rh2SeSCl2", "space_group": "Cm", "property": "band gap", "method": {"name": "HSE06, without phonons or spin–orbit coupling, but for the values that name the coupling", "program": "dft", "known_error": "In our tests on 13 compounds of Ru, Rh or Os without moments, to which it gave under 2.3 eV, HSE06's gap was always wider than the measured one, by 0.35 eV on average."}, "notes": ["HSE06's band edges were sought on its k-mesh, at points where the ground state's bands lie at or near their edges, and where its own levels pointed to a narrower gap. So a place that symmetry doesn't fix is usually taken from those bands, and is only rough.", "Coordinates of k are in the reciprocal axes of the conventional cell."], "structure": {"cell": {"a": 12.501, "b": 3.431, "c": 6.315, "beta": 117.33}, "sites": [["Rh", "2a", 0, 0, 0], ["Rh", "2a", 0.4956, 0, 0.4783], ["Se", "2a", 0.616, 0, 0.2712], ["S", "2a", 0.8963, 0, 0.2208], ["Cl", "2a", 0.1196, 0, 0.7797], ["Cl", "2a", 0.3714, 0, 0.6968]], "relaxed_in": "r²SCAN+rVV10", "starting_structure": "a calculated one from the Open Quantum Materials Database"}, "values": {"band_gap_eV": 1.99, "gap_type": "indirect, but nearly direct", "valence_top_at": "near k = (1.07, 0, −0.4)", "conduction_bottom_at": "zone-boundary point k = (1, 0, −0.5)", "least_direct_gap_eV": 2.0, "least_direct_gap_at": "zone-boundary point k = (1, 0, −0.5)", "band_gap_with_spin_orbit_eV": 1.98}, "ground_state": {"method": "r²SCAN+rVV10", "program": "dft", "energy_above_hull_meV_per_atom": 21, "band_gap_eV": 1.01, "magnetic_order": "none"}, "notes_on_the_results": {"notes": ["At their nearest, the two edges' k-points lie 0.13 Å⁻¹ apart.", "The gap with spin–orbit coupling is HSE06's, less the 0.01 eV that the coupling takes from the gap in r²SCAN on this structure."]}, "run_times": {"this_property": ["HSE06 single point with band energies (6 atoms, 135 k-points, bands at 7 k-points): 27 s on 16 vCPUs (Intel Xeon).", "r²SCAN single point, 2 runs (6 atoms): 8 s (80 k-points) and 18 s (324 k-points) on 4 vCPUs (Intel Xeon).", "r²SCAN single point with band energies, 4 runs (6 atoms, 80 k-points): from 9 s (bands at 11 k-points) to 22 s (bands at 159 k-points) on 4 vCPUs (Intel Xeon), summing to 52 s.", "r²SCAN+SOC single point with band energies (6 atoms, 80 k-points, with a search for the band edges over many further k-points): 17 s on 16 vCPUs (AMD EPYC).", "Together these used 17 vCPU-minutes.", "Of these, the runs added for a study of the band edges with spin–orbit coupling (methods run: r²SCAN, r²SCAN+SOC) used 9.7 vCPU-minutes.", "A calculation may also rest on runs that weren't added for it."]}}